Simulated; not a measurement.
{"formula": "PtAlSe4", "space_group": "P2/m", "property": "electric field gradients and quadrupole couplings", "method": {"name": "r²SCAN+rVV10", "program": "dft", "known_error": "In our tests on 74 crystals, 83 quadrupole couplings of various elements lay typically 10% from the measured ones, and within 25% four times in five, though small ones can be far off."}, "notes": ["The gradients are for atoms at rest. Vzz is the tensor's principal value of largest size. A coupling is the size of eQVzz/h, for the isotope's tabulated quadrupole moment Q (Stone, IAEA, INDC(NDS)-0833, 2021). A site's number counts its element's sites in the structure's order.", "Spin–orbit coupling is left out, which can move the gradients at and beside Pt. In our tests it moved some heavy elements' by next to nothing, and Bi's in Bi₂Se₃ by over half."], "caution": "Some of these results are doubtful; see the notes after them.", "values": {"sites": {"Pt": {"Vzz_1e21_V_per_m2": null}, "Al": {"Vzz_1e21_V_per_m2": 1.21, "asymmetry": 0.77, "Vzz_axis": "at 79° to its shortest bond (to Se)", "isotope": "27Al", "quadrupole_coupling_size_MHz": 4.3, "highest_NQR_line_MHz": 1.18}, "Se1": {"Vzz_1e21_V_per_m2": -21.0, "asymmetry": 0.06}, "Se2": {"Vzz_1e21_V_per_m2": -29.4, "asymmetry": 0.09}}}, "structure": {"cell": {"a": 6.226, "b": 3.811, "c": 6.443, "beta": 121.41}, "sites": [["Pt", "1a", 0, 0, 0], ["Al", "1e", 0.5, 0.5, 0], ["Se", "2m", 0.4686, 0, 0.2465], ["Se", "2n", 0.0272, 0.5, 0.7599]], "relaxed_in": "r²SCAN+rVV10", "starting_structure": "a calculated one from the Alexandria database"}, "ground_state": {"method": "r²SCAN+rVV10", "program": "dft", "energy_above_hull_meV_per_atom": 63, "magnetic_order": "none"}, "notes_on_the_results": {"notes": ["In 10²¹ V/m², Vzz comes out as +7.28 (asymmetry 0.09) at Pt. That isn't given as a value, since it's what is left of large parts that cancel, on which our codes have disagreed.", "By Löwdin's projections, Al's p orbital along the axis of Vzz holds 0.58 electrons, and the two across it 0.61 each on average. These counts move charge from anions to cations, so they compare only between sites with like neighbours, and to about 0.03 electron. In our tests an imbalance of under 0.2 electron followed the gradient poorly.", "At Se1 and Se2, a coarser mesh of k-points may change the gradient by up to a quarter, or by 0.04 × 10²¹ V/m² where it is small."]}, "run_times": {"this_property": ["r²SCAN+rVV10 single point with electric field gradients, 2 runs (6 atoms): 15 s (1,400 k-points) and 26 s (3,072 k-points) on 16 vCPUs (AMD EPYC).", "r²SCAN+rVV10 single point (6 atoms, 704 k-points): 8 s on 16 vCPUs (AMD EPYC).", "Together these used 13 vCPU-minutes."]}}